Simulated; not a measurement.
{"formula": "Ca2SiO4", "space_group": "P2_1/c", "property": "lattice thermal conductivity", "of": {"temperature_K": 300}, "method": {"name": "the phonons' Boltzmann equation with three-phonon, four-phonon and isotope scattering, and wave-like tunnelling between branches, on forces from r²SCAN", "program": "The DFT code, phono3py 4.13 and FourPhonon 1.3, with our own scripts for the force constants", "known_error": "In our test of r²SCAN near 300 K on 44 crystals that are bonded in three dimensions, it lay typically 13% above single crystals' measured values and 50% above polycrystals', and one in ten was off by a factor of 2."}, "notes": ["The conductivity is a mean over directions, for the perfect lattice as it is at 0 K, whether or not that survives to this temperature.", "The force constants were fitted to the forces in 70 randomly displaced supercells, with Born charges found by perturbation theory with r²SCAN.", "The strongest bonds set the cubic forces' share, which says little of a loosely held atom.", "The carriers' medians are weighted by the heat that each mode carries, and that of the free path needn't be the product of the other two. These medians follow whichever modes still carry the heat, so more scattering can raise them.", "Branches are counted from the lowest at each wavevector.", "The phonons' mesh has 245 wavevectors, and a listed mode's share of the heat is that of all its equivalent wavevectors together. The modes nearest Γ also stand for the longer waves that the mesh misses, so their shares, and those of the lowest frequencies, depend on the mesh.", "Tunnelling between branches is in the conductivity, and is left out of the shares of the heat and of the medians. Tunnelling isn't calculated again for any figure in grains, with one isotope or without four-phonon scattering.", "The grains' walls are taken to scatter every phonon.", "Wavevectors q are in the reciprocal axes of the conventional cell.", "The remaining notes are on the crystal's structure and ground state.", "A real form can lie above another if it is made at high pressure or temperature. DFT can also misrank two forms, as r²SCAN puts rutile above anatase, and hcp Co above bcc.", "The gap in r²SCAN is typically 20 to 30% too narrow, by our tests."], "structure": {"cell": {"a": 5.505, "b": 6.738, "c": 10.387, "beta": 117.03}, "sites": [["Ca", "4e", 0.017, 0.0023, 0.2985], ["Ca", "4e", 0.2952, 0.6562, 0.5688], ["Si", "4e", 0.3494, 0.2184, 0.5817], ["O", "4e", 0.1499, 0.1679, 0.1375], ["O", "4e", 0.2752, 0.1704, 0.9271], ["O", "4e", 0.2755, 0.5138, 0.0583], ["O", "4e", 0.3287, 0.7501, 0.3066]], "relaxed_in": "r²SCAN", "starting_structure": "a measured one from the Crystallography Open Database"}, "values": {"conductivity_W_per_m_K": 2.9, "conductivity_by_axis_W_per_m_K": {"a": 2.6, "b": 3.4, "c": 2.6}, "isotopically_pure_conductivity_W_per_m_K": 2.9, "conductivity_in_100_nm_grains_W_per_m_K": 2.5, "lattice_thermal_diffusivity_mm2_per_s": 1.2, "isochoric_heat_capacity_MJ_per_m3_K": 2.46, "heat_carriers": {"median_free_path_nm": 13, "median_speed_km_per_s": 3.7, "median_lifetime_ps": 3.0, "percent_of_heat_capacity_that_carries_half_the_heat": 0.8}, "frequency_below_which_heat_is_carried_cm-1": {"50%": 81, "90%": 256}, "percent_of_heat_by_frequency_cm-1": {"0 to 50": 18, "50 to 100": 45, "100 to 150": 13, "150 to 200": 7, "200 to 250": 6, "250 to 300": 2, "300 to 350": 2, "350 to 400": 1, "400 to 450": 1, "over 450": 4}, "percent_of_heat_by_branch": {"1": 19, "2": 24, "3": 21, "4": 3, "5": 5, "6": 2, "7 to 84": 27}, "modes_that_carry_the_most_heat": [{"branch": 3, "at": "q = (0, 0, 1/5)", "equivalent_wavevectors": 2, "frequency_cm-1": 54, "speed_km_per_s": 7.3, "lifetime_ps": 9.5, "percent_of_heat": 3.7}, {"branch": 3, "at": "q = (1/7, 0, 0)", "equivalent_wavevectors": 2, "frequency_cm-1": 70, "speed_km_per_s": 6.5, "lifetime_ps": 8.2, "percent_of_heat": 3.1}, {"branch": 3, "at": "q = (0, 1/7, 1/5)", "equivalent_wavevectors": 4, "frequency_cm-1": 75, "speed_km_per_s": 7.1, "lifetime_ps": 4.4, "percent_of_heat": 2.9}, {"branch": 3, "at": "q = (0, 1/7, 0)", "equivalent_wavevectors": 2, "frequency_cm-1": 57, "speed_km_per_s": 7.9, "lifetime_ps": 5.6, "percent_of_heat": 2.5}, {"branch": 3, "at": "q = (1/7, 1/7, 0)", "equivalent_wavevectors": 4, "frequency_cm-1": 85, "speed_km_per_s": 6.5, "lifetime_ps": 4.2, "percent_of_heat": 2.5}, {"branch": 2, "at": "q = (0, 1/7, 0)", "equivalent_wavevectors": 2, "frequency_cm-1": 31, "speed_km_per_s": 4.3, "lifetime_ps": 17, "percent_of_heat": 2.4}, {"branch": 2, "at": "q = (1/7, 0, −1/5)", "equivalent_wavevectors": 2, "frequency_cm-1": 40, "speed_km_per_s": 4.3, "lifetime_ps": 12, "percent_of_heat": 2.1}, {"branch": 1, "at": "q = (0, 1/7, 0)", "equivalent_wavevectors": 2, "frequency_cm-1": 27, "speed_km_per_s": 3.8, "lifetime_ps": 19, "percent_of_heat": 2.0}], "heat_capacity_weighted_anharmonic_linewidth_percent_of_frequency": 2.7, "cubic_forces_at_classical_thermal_displacements_percent_of_harmonic": 15, "four_phonon_percent_of_heat_carrying_phonons_scattering": 12, "tunnelling_percent_of_conductivity": 24}, "ground_state": {"method": "r²SCAN", "program": "dft", "energy_above_hull_meV_per_atom": 14, "magnetic_order": "none"}, "notes_on_the_results": {"notes": ["The conductivity would be 12% higher without four-phonon scattering, and unchanged in the relaxation-time approximation.", "Our own correction for the longest sound waves, which phono3py's mesh samples poorly, gives 12% of the conductivity.", "A separate calculation of its harmonic spectrum, by frozen waves, found no imaginary mode at its own wavevectors.", "The remaining notes are on the crystal's structure and ground state.", "The crystal lies 14 meV per atom above another structure of this formula, a measured one (COD 9014595) in space group Pnma."]}, "run_times": {"this_property": ["Drawing of randomly displaced supercells: 5 s on 4 vCPUs (Intel Xeon).", "r²SCAN single point, 74 runs: from 8 s (84 atoms, 4 k-points) to 26 s (140 atoms, 4 k-points) on 16 vCPUs, summing to 17 min.", "r²SCAN DFPT permittivity and Born charges with their ground state (28 atoms, 30 k-points, 30-point k-mesh for the density and further k-points of its own for the field's response): 10 s on 16 vCPUs (AMD EPYC).", "phono3py and FourPhonon, phonon Boltzmann transport with three-phonon scattering and randomly sampled four-phonon processes, after a fit of force constants to given forces (28 atoms, 245 three-phonon q-points): 8.4 min on 16 vCPUs (AMD EPYC).", "Together these used 6.9 vCPU-hours."]}}